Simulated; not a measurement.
{"formula": "Sr4GeAs4", "space_group": "P-43n", "property": "relaxed structure and formation energy", "method": {"name": "r²SCAN+rVV10", "program": "dft"}, "notes": ["A learned potential took the relaxation's first steps, and DFT finished it. No distortion of lower symmetry was looked for, except any that an order of spins or orbitals brings, so the crystal may be unstable against one.", "The hull is built from a list of measured and predicted phases of these elements, in the same method. Most of those were relaxed by a learned potential and then loosely by DFT, which in a few left the potential's cell as it was.", "A label such as Sr1 counts that element's sites, in the structure's order.", "Our list of phases has no other structure of this formula, so none was compared."], "caution": "Some of these results are doubtful; see the notes after them.", "values": {"formation_energy_eV_per_atom": -1.195, "energy_above_hull_meV_per_atom": 0, "cohesive_energy_eV_per_atom": 3.87, "band_gap_eV": 1.05, "gap_is_direct": true, "least_direct_gap_eV": 1.05, "density_g_per_cm3": 4.59, "volume_Å3_per_atom": 29.02, "magnetic_order": "none", "dimensions_of_bonding": 3, "is_polar": false, "nearest_neighbours_Å": {"Ge–As": 2.44, "Sr–As": 3.15, "Sr–Ge": 3.16}, "neighbours": {"Sr1": "1 Ge at 3.18 Å and 6 As (3 at 3.19 and 3 at 3.30 Å) [SrAs₆ octahedron, angles 74 to 97°]", "Sr2": "6 As at 3.15 to 3.31 Å and 1 Ge at 3.16 Å [SrAs₆ octahedron, angles 73 to 101°]", "Ge1": "4 As at 2.44 Å and 4 Sr at 3.18 Å [GeAs₄ tetrahedron]", "Ge2": "4 As at 2.46 Å and 4 Sr at 3.16 Å [GeAs₄ tetrahedron, angles 107 to 114°]", "As1": "1 Ge at 2.44 Å and 6 Sr (3 at 3.16 and 3 at 3.30 Å)", "As2": "1 Ge at 2.46 Å and 6 Sr at 3.15 to 3.31 Å"}, "lowest_mixture_of_other_formulas": [{"formula": "Sr5As4", "space_group": "Cmce", "share_of_atoms": 0.5, "formation_energy_eV_per_atom": -1.361, "structure_is_by_analogy": true}, {"formula": "Sr3Ge2As4", "space_group": "P2_1/c", "share_of_atoms": 0.5, "formation_energy_eV_per_atom": -0.968, "structure_is_from": "the Materials Project"}], "energy_above_that_mixture_meV_per_atom": -30}, "structure": {"cell": {"a": 12.785}, "sites": [["Sr", "8e", 0.1436, 0.1436, 0.1436], ["Sr", "24i", 0.0977, 0.3566, 0.8686], ["Ge", "2a", 0, 0, 0], ["Ge", "6c", 0.25, 0.5, 0], ["As", "8e", 0.3896, 0.3896, 0.3896], ["As", "24i", 0.1084, 0.3541, 0.6196]], "relaxed_in": "r²SCAN+rVV10", "before_relaxation": {"source": "a calculated one from the Materials Project", "space_group": "P-43n", "cell": {"a": 12.854}, "sites": [["Sr", "8e", 0.1433, 0.1433, 0.1433], ["Sr", "24i", 0.0977, 0.3568, 0.8687], ["Ge", "2a", 0, 0, 0], ["Ge", "6c", 0.25, 0.5, 0], ["As", "8e", 0.3899, 0.3899, 0.3899], ["As", "24i", 0.1084, 0.3537, 0.6194]]}}, "notes_on_the_results": {"notes": ["Through its 6 As, each Sr shares a face with 1 Ge, edges with 12 Sr, and corners with 6 Sr (Sr–As–Sr 164 to 167°) and 3 Ge. Through its 4 As, each Ge shares faces with 4 Sr, and corners with 12 Sr.", "The formation energy is relative to fcc Sr (ferromagnetic in r²SCAN+rVV10, unlike the real metal; the moments lower that metal by about 8 meV per Sr atom), diamond Ge and grey As.", "The relaxed crystal is itself among the listed phases, one from the Materials Project, and the Materials Project or the COD lists a sample in its space group.", "No moments survive from a start with parallel spins.", "The band gap is direct, at Γ.", "At its size, the gap in r²SCAN+rVV10 is typically 20 to 40% too narrow, by our tests, and can be under half the real one."], "on_the_method": {"known_error": "On compounds with a large volume per atom in our tests, it missed measured formation enthalpies by 0.06 eV per atom and volumes by 1.7% on average. Its competing phases and elements may have used any of our builds. Put on one zero, their energies agreed within 0.13 meV per atom in nine of ten, but about one magnetic run in fifty ended in another state."}}, "run_times": {"relaxation_and_ground_state": ["The learned potential PET-MAD, first guess at the structure, which DFT may not use (72 atoms): 14 s on 4 vCPUs (AMD EPYC).", "r²SCAN+rVV10 single point, 2 runs (72 atoms): 28 s (4 k-points, spin-polarised) and 34 s (3×3×3 k-mesh) on 16 vCPUs (AMD EPYC).", "r²SCAN+rVV10 relaxation (72 atoms, 4 k-points, 5 steps): 22 s on 16 vCPUs (AMD EPYC).", "r²SCAN+rVV10 single point with band energies, 2 runs (72 atoms, 4 k-points): 23 s (bands at 2 k-points) and 37 s (bands at 6 k-points) on 16 vCPUs (AMD EPYC).", "Together these used 39 vCPU-minutes."]}}